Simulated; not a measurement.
{"property": "core-level binding energies and their shifts (XPS)", "surface": "hydroxylated monoclinic HfO₂(-111), with 2.3 terminal OH and 2.3 bridging OH per nm²", "species": "What this step leaves on the surface.", "step": "Later ligand exchange, on hydroxylated monoclinic HfO₂(-111), with 2.3 terminal OH and 2.3 bridging OH per nm²: first Hf(NEtMe)₄ binds at O–H and loses NEtMe as HNEtMe; then the grafted group loses NEtMe as HNEtMe to another O–H; and in this step the grafted group loses NEtMe as HNEtMe to another O–H", "equation": "O–H* + (O)₂Hf(NEtMe)₂* → (O)₃Hf(NEtMe)* + HNEtMe", "notation": "A star marks what is bound to the surface. The atoms before a grafted atom count the surface's hydrogens that its ligands have taken, and it may be bonded to more. NEtMe is ethylmethylamido.", "molecules": ["Hf(NEtMe)₄, tetrakis(ethylmethylamido)hafnium (TEMAH)", "HNEtMe, ethylmethylamine"], "structure_from": "r²SCAN+rVV10 in our DFT code relaxed it, after a search with a learned potential. In that functional the step's energy is +1.68 eV, where a negative one is downhill. That doesn't show that the step occurs, and the product may have lower forms.", "series": ["Core levels after a step on several surfaces: first Hf(NEtMe)₄ binds at X–H and loses NEtMe as HNEtMe; then the grafted group loses NEtMe as HNEtMe to another X–H; and in this step the grafted group loses NEtMe as HNEtMe to another X–H, changing the surface", "Core levels after a step on hydroxylated monoclinic HfO₂(-111), with 2.3 terminal OH and 2.3 bridging OH per nm²: first HfL₄ binds at O–H and loses L as HL; then the grafted group loses L as HL to another O–H; and in this step the grafted group loses L as HL to another O–H, changing the ligand L", "Core levels after a step on hydroxylated monoclinic HfO₂(-111), with 2.3 terminal OH and 2.3 bridging OH per nm²: Hf(NEtMe)₄ loses one NEtMe after another, the first as it arrives from the gas, changing the number of ligands already lost"], "slab": "The slab was cut from the bulk crystal, with 3 trilayers, of which the lowest is held. Water was split on it, at places that were sought with the learned potential PET-MAD and ranked in r²SCAN+rVV10. Its back has the same ending, which is held too. Here its cell has 78 O, 37 Hf, 17 H, 3 C and N in all, on 1.31 nm², which makes 0.76 of the added species per nm². A terminal OH can lean over to bridge two Hf at almost no change of energy, so an adsorbate can move it. On the like face of ZrO₂ every OH is bridging.", "definition": "A binding energy is the energy that takes one electron out of that atom's core shell, with the other electrons relaxed and the nuclei held, as in the main line of an X-ray photoelectron spectrum (XPS). It counts from the clean face's vacuum level, with the substrate's own lines held where they are on the clean face, as spectra are aligned in practice. A measured spectrum counts from the sample's Fermi level, and so lies several eV lower, so it's the distances between the lines here, the substrate's included, that compare with one. A shift is this line less the other, so that a positive one is a higher binding energy. Its initial-state part is the change in the depth of the shell's Kohn–Sham level without a hole, and its final-state part is the rest, which is negative where the hole is better screened. Satellites, multiplets and vibrations are left out.", "method": "Plane-wave PAW DFT in VASP 6.6.1, in r²SCAN, HSE06 and PBEsol, all on that one structure, with a cutoff of 450 eV, real-space projectors, Gaussian smearing of 0.05 eV, the Γ point, and the Coulomb kernel cut off across the vacuum. The PAW files are O, Hf_sv_GW, H, C and N_GW. Each energy is the difference of two self-consistent total energies, with and without the hole (ΔSCF). The hole is spherical and has no spin, and the rest of the core is frozen. The runs have no spin. The electron leaves the slab. Our own classical correction turns the thin slab, with a hole in every cell, into a thick solid with one hole. It treats the hole as a charge in a layered dielectric (after Komsa and Pasquarello, Phys. Rev. Lett. 110, 095505, 2013), whose permittivity is the slab's own answer to a field in r²SCAN. With a hole the bands' fillings are held, with few or no empty bands, so VASP's warnings of too few bands and of their order are expected. The energy is minimised until a step gains under 3 meV, or for at most 16 steps (twice, if those still gain over 30), in PBEsol from the ground state's orbitals, and then in each other functional from the last one's. That aims at the state which grows out of the ground state, though where the hole pulls an empty level down, electrons can drift into it. Charges are Bader's, from critic2, and count the hole's own. They're only a rough guide to a shift, since a hole makes its atom's basin swell, and the border between two atoms of one element moves easily. So a species' gain of Bader electrons overstates what the hole draws from the slab, most of all where its atom is bonded to the surface. A bond here is a distance within about 0.4 Å of the sum of two covalent radii.", "scale": "The calculation gives only differences, so each functional is made to match one measured line of each element, which no shift depends on: Hf 4f7/2 at 14.2 eV from the Fermi level in hafnium (as given by the X-Ray Data Booklet), with HSE06 made to match r²SCAN on HfCl4 gas instead; N 1s at 405.52 eV in NH3 gas (as given by Jana and Herbert, 2023); C 1s at 290.84 eV in CH4 gas (as given by Wang and Chong, 2025); O 1s at 539.9 eV in H2O gas (as given by Ozaki et al., 2016). ", "known_errors": "Our lab check was on OH, water and small molecules on oxides, half of them on TiO₂. r²SCAN missed 14 measured shifts between two lines of one element in one sample by 0.30 eV on average, or 11% of their mean size (HSE06 by 0.31 eV and PBEsol by 0.29 eV), and by 1.1 at most, and had the right sign in 14 of the 14 of 0.2 eV or more. It missed 4 distances between lines of unlike elements by 0.34 eV on average, or 0.16% (HSE06 by 0.26 eV and PBEsol by 0.53 eV), and by 0.5 at most. That met our own marks. It had no case like this one, with such a species on this sort of substrate, so these values' errors may be larger. A transition metal's own line in a compound is less sure: r²SCAN missed 6 measured shifts of Ti, Cr, Fe and Co between gases by 0.45 eV on average, or 18% (HSE06 by 0.30 eV). The scale of Hf is set in a metallic crystal, and carries over to other materials less well. On such scales r²SCAN's binding energies of gases were off from measurements by -0.1 to +0.1 eV for Sn, -1.2 to -0.3 eV for Ti, -1.1 to -0.3 eV for Cr, +0.3 to +0.4 eV for Fe and +0.2 to +0.9 eV for Co (at most 0.3%), and no other element was tested. A distance between such a line and another element's has that error too, and shifts between like compounds should be surer. On the molecules by which we chose the PAW files, r²SCAN's shifts differed on average from those of all-electron PySCF, whose whole core relaxes, by 0.04 eV for Hf (2%; 3 molecules; 0.25 eV in the final-state part alone), 0.04 eV for N (1%; 8 molecules; 0.02 eV in the final-state part alone), 0.05 eV for C (1%; 10 molecules; 0.03 eV in the final-state part alone) and 0.03 eV for O (2%; 8 molecules; 0.05 eV in the final-state part alone). In tests on a few insulators and semiconductors, a line moved by 0.03 eV on average and 0.16 at most with the holes twice as far apart, at the same coverage (21 holes, in PBEsol); by 0.03 eV on average and 0.10 at most with a thicker slab (9 holes, in PBEsol); by 0.01 eV on average and 0.08 at most with a finer k-mesh (15 holes, in PBEsol); by 0.03 eV on average and 0.13 at most with a cutoff of 600 eV and exact projectors (9 holes, in r²SCAN). Between our thin slabs of one compound, the distance of the substrate's own lines from each other varies by up to about 0.4 eV (0.7 in SrTiO₃). No shift of a surface species from a free molecule was checked against measurements, and such a one also has the error of the face's vacuum level. The lines are for this coverage, and include the field of the species in the other cells. In three PBEsol tests outside metals, a quarter of the coverage moved a line by 0.14 to 0.37 eV, or 14 to 27% of the species' change to the vacuum level. A line also depends on its structure: bonds 0.02 Å shorter moved one molecule's Hf 4f by 0.22 eV.", "not_calculated": "The lines of 2 further sorts of atom in or beside the species.", "substrate": {"about": "Its own lines are of a hole on one atom near the clean slab's middle, which is only 5 Å under its outermost atoms, moved by their initial-state shifts to the mean of that element's atoms there.", "binding_energy_eV": {"Hf 4f7/2": {"r²SCAN": 21.33, "HSE06": 21.31, "PBEsol": 20.97}, "O 1s": {"r²SCAN": 535.2, "HSE06": 535.2, "PBEsol": 535.35}}, "standard_deviation_of_those_atoms'_levels_in_r²SCAN_eV": {"Hf": 0.05, "O": 0.21}, "electronic_permittivity_in_the_slab's_middle_in_r²SCAN": 4.5, "change_of_the_vacuum_level_from_the_clean_face's_in_r²SCAN_eV": -0.39}, "lines": [{"line": "Hf 4f7/2", "atom": "Hf1", "which_is": "Hf in C3H8HfN, bonded to N, and to 3 O of the surface", "atoms_like_it_with_itself": 1, "bond_lengths_ang": {"N": [2.04], "surface O": [1.89, 1.97, 2.04]}, "height_over_the_clean_face's_outermost_heavy_atom_ang": 0.5, "binding_energy_eV": {"r²SCAN": 20.86, "HSE06": 20.87, "PBEsol": 20.55}, "shifts": [{"from": "the substrate's own line", "eV": {"r²SCAN": -0.46, "HSE06": -0.44, "PBEsol": -0.42}, "initial-state_part_in_r²SCAN_eV": -0.67, "final-state_part_in_r²SCAN_eV": 0.21}, {"from": "free Hf(NEtMe)4's Hf bonded to 4 N", "eV": {"r²SCAN": 0.73, "HSE06": 0.74, "PBEsol": 0.69}, "initial-state_part_in_r²SCAN_eV": 1.34, "final-state_part_in_r²SCAN_eV": -0.61}], "in_r²SCAN": {"bader_charge_without_and_with_the_hole_e": [2.42, 2.51], "species'_gain_of_bader_electrons_with_the_hole": 0.58, "correction_for_the_hole's_images_already_included_eV": 2.68}}, {"line": "N 1s", "atom": "N2", "which_is": "N in C3H8HfN, bonded to 2 C and Hf", "atoms_like_it_with_itself": 1, "bond_lengths_ang": {"C": [1.45, 1.45], "Hf": [2.04]}, "height_over_the_clean_face's_outermost_heavy_atom_ang": 2.5, "binding_energy_eV": {"r²SCAN": 402.84, "HSE06": 402.91, "PBEsol": 402.96}, "shifts": [{"from": "free Hf(NEtMe)4's N bonded to 2 C and Hf", "eV": {"r²SCAN": 0.09, "HSE06": 0.1, "PBEsol": 0.02}, "initial-state_part_in_r²SCAN_eV": 0.78, "final-state_part_in_r²SCAN_eV": -0.69}], "in_r²SCAN": {"bader_charge_without_and_with_the_hole_e": [-1.32, -1.21], "species'_gain_of_bader_electrons_with_the_hole": 0.25, "correction_for_the_hole's_images_already_included_eV": 2.95}}, {"line": "C 1s", "atom": "C3", "which_is": "C in C3H8HfN, bonded to 2 H, N and C", "atoms_like_it_with_itself": 1, "bond_lengths_ang": {"H": [1.1, 1.1], "N": [1.45], "C": [1.52]}, "height_over_the_clean_face's_outermost_heavy_atom_ang": 3.1, "binding_energy_eV": {"r²SCAN": 290.84, "HSE06": 290.9, "PBEsol": 290.8}, "shifts": [{"from": "free Hf(NEtMe)4's C bonded to 2 H, N and C", "eV": {"r²SCAN": 0.02, "HSE06": 0.05, "PBEsol": -0.03}, "initial-state_part_in_r²SCAN_eV": 0.72, "final-state_part_in_r²SCAN_eV": -0.7}], "in_r²SCAN": {"bader_charge_without_and_with_the_hole_e": [0.36, -0.72], "species'_gain_of_bader_electrons_with_the_hole": 0.17, "correction_for_the_hole's_images_already_included_eV": 3.03}}, {"line": "C 1s", "atom": "C4", "which_is": "C in C3H8HfN, bonded to 3 H and N", "atoms_like_it_with_itself": 1, "bond_lengths_ang": {"H": [1.09, 1.1, 1.1], "N": [1.45]}, "height_over_the_clean_face's_outermost_heavy_atom_ang": 3.5, "binding_energy_eV": {"r²SCAN": 290.78, "HSE06": 290.83, "PBEsol": 290.71}, "shifts": [{"from": "free Hf(NEtMe)4's C bonded to 3 H and N (the mean of 4 such atoms, at 290.79 eV in r²SCAN, which lie from 290.73 to 290.92)", "eV": {"r²SCAN": -0.01, "HSE06": 0.02, "PBEsol": -0.05}, "initial-state_part_in_r²SCAN_eV": 0.51, "final-state_part_in_r²SCAN_eV": -0.52}], "in_r²SCAN": {"bader_charge_without_and_with_the_hole_e": [0.39, -0.73], "species'_gain_of_bader_electrons_with_the_hole": 0.17, "correction_for_the_hole's_images_already_included_eV": 3.1}}, {"line": "C 1s", "atom": "C5", "which_is": "C in C3H8HfN, bonded to 3 H and C", "atoms_like_it_with_itself": 1, "bond_lengths_ang": {"H": [1.09, 1.1, 1.1], "C": [1.52]}, "height_over_the_clean_face's_outermost_heavy_atom_ang": 2.0, "binding_energy_eV": {"r²SCAN": 290.13, "HSE06": 290.17, "PBEsol": 290.06}, "shifts": [{"from": "free Hf(NEtMe)4's C bonded to 3 H and C", "eV": {"r²SCAN": 0.02, "HSE06": 0.06, "PBEsol": -0.05}, "initial-state_part_in_r²SCAN_eV": 0.89, "final-state_part_in_r²SCAN_eV": -0.87}], "in_r²SCAN": {"bader_charge_without_and_with_the_hole_e": [0.05, -1.11], "species'_gain_of_bader_electrons_with_the_hole": 0.13, "correction_for_the_hole's_images_already_included_eV": 2.9}}, {"line": "O 1s", "atom": "O6", "which_is": "surface O bonded to 2 Hf, and to Hf of the species", "atoms_like_it_with_itself": 2, "bond_lengths_ang": {"Hf": [2.12, 2.22], "species Hf": [1.97]}, "height_over_the_clean_face's_outermost_heavy_atom_ang": -0.5, "binding_energy_eV": {"r²SCAN": 535.54, "HSE06": 535.56, "PBEsol": 535.65}, "shifts": [{"from": "the substrate's own line", "eV": {"r²SCAN": 0.34, "HSE06": 0.36, "PBEsol": 0.3}, "initial-state_part_in_r²SCAN_eV": 0.21, "final-state_part_in_r²SCAN_eV": 0.13}], "in_r²SCAN": {"bader_charge_without_and_with_the_hole_e": [-1.29, -0.78], "range_of_the_like_atoms'_initial-state_shifts_from_this_one_eV": [0.0, 0.28], "correction_for_the_hole's_images_already_included_eV": 2.53}}, {"line": "Hf 4f7/2", "atom": "Hf7", "which_is": "surface Hf bonded to 5 O", "atoms_like_it_with_itself": 1, "bond_lengths_ang": {"O": [1.93, 1.93, 2.11, 2.13, 2.24]}, "height_over_the_clean_face's_outermost_heavy_atom_ang": -1.6, "binding_energy_eV": {"r²SCAN": 21.34, "HSE06": 21.36, "PBEsol": 21.0}, "shifts": [{"from": "the substrate's own line", "eV": {"r²SCAN": 0.01, "HSE06": 0.05, "PBEsol": 0.03}, "initial-state_part_in_r²SCAN_eV": -0.16, "final-state_part_in_r²SCAN_eV": 0.17}], "in_r²SCAN": {"bader_charge_without_and_with_the_hole_e": [2.57, 2.71], "correction_for_the_hole's_images_already_included_eV": 2.38}}, {"line": "O 1s", "atom": "O8", "which_is": "surface O bonded to 2 Hf", "atoms_like_it_with_itself": 1, "bond_lengths_ang": {"Hf": [1.93, 1.99]}, "height_over_the_clean_face's_outermost_heavy_atom_ang": -0.7, "binding_energy_eV": {"r²SCAN": 534.31, "HSE06": 534.3, "PBEsol": 534.48}, "shifts": [{"from": "the substrate's own line", "eV": {"r²SCAN": -0.89, "HSE06": -0.9, "PBEsol": -0.86}, "initial-state_part_in_r²SCAN_eV": -0.95, "final-state_part_in_r²SCAN_eV": 0.06}], "in_r²SCAN": {"bader_charge_without_and_with_the_hole_e": [-1.2, -0.72], "correction_for_the_hole's_images_already_included_eV": 2.41}}, {"line": "O 1s", "atom": "O9", "which_is": "surface O bonded to Hf, and to Hf of the species", "atoms_like_it_with_itself": 1, "bond_lengths_ang": {"Hf": [2.04], "species Hf": [1.89]}, "height_over_the_clean_face's_outermost_heavy_atom_ang": 0.0, "binding_energy_eV": {"r²SCAN": 534.82, "HSE06": 534.81, "PBEsol": 534.94}, "shifts": [{"from": "the substrate's own line", "eV": {"r²SCAN": -0.38, "HSE06": -0.38, "PBEsol": -0.4}, "initial-state_part_in_r²SCAN_eV": -0.5, "final-state_part_in_r²SCAN_eV": 0.12}], "in_r²SCAN": {"bader_charge_without_and_with_the_hole_e": [-1.22, -0.73], "correction_for_the_hole's_images_already_included_eV": 2.6}}], "agreement_of_the_functionals": {"shifts_whose_sign_they_agree_on": 5, "shifts_whose_sign_they_disagree_on": 0, "other_shifts_within_0.1_eV_of_zero_in_one_or_more": 5, "their_mean_span": "0.06 eV, or 19% of the shifts' mean size"}, "clean_face's_top_atoms'_binding_energies_in_r²SCAN_eV": ["O bonded to H and Hf, 0.0 Å deep: 535.96", "Hf bonded to 7 O, 1.9 Å deep: 21.28", "Hf bonded to 7 O, 2.2 Å deep: 21.59", "O bonded to H and 2 Hf, 0.6 Å deep: 536.22", "O bonded to 3 Hf, 1.3 Å deep: 534.75", "O bonded to 3 Hf, 1.2 Å deep: 535.15", "Hf bonded to 6 O, 1.9 Å deep: 21.52", "O bonded to 4 Hf, 2.8 Å deep: 535.51", "O bonded to 3 Hf, 2.0 Å deep: 534.75", "O bonded to 3 Hf, 1.7 Å deep: 535.11", "O bonded to 3 Hf, 3.2 Å deep: 535.19"], "structure": {"about": "In Å, with z along the outward normal. The atoms with lines are numbered, and the rest of the species and the slab's nearest atoms follow.", "cell_ang": [[11.87, 0.0, 0.0], [-4.945, 11.033, 0.0], [0.0, 0.0, 25.0]], "atoms": ["Hf1 0.00 0.00 0.00", "N2 -0.04 -0.36 2.01", "C3 -0.19 -1.69 2.57", "C4 -0.01 0.67 3.03", "C5 -0.20 -2.76 1.50", "O6 -1.55 -0.60 -1.06", "Hf7 2.72 -3.59 -2.10", "O8 4.24 -4.35 -1.19", "O9 0.05 1.83 -0.47", "H -0.36 -3.75 1.92", "H 0.75 -2.78 0.96", "H -1.01 -2.61 0.77", "H 0.62 -1.89 3.28", "H -1.13 -1.75 3.16", "H 0.85 0.54 3.71", "H -0.92 0.67 3.64", "H 0.09 1.66 2.57", "O 3.55 -4.31 -3.68", "Hf 5.27 -5.21 -2.66", "Hf 0.13 2.39 -2.43", "O 1.19 -1.08 -1.25", "O 1.58 -5.35 -1.84", "Hf -3.24 0.23 -2.04", "O 3.76 -1.73 -2.08", "Hf -0.46 -1.50 -2.76", "O 0.79 -3.20 -3.18", "O -2.14 -0.67 -3.62", "O 2.28 2.02 -1.89", "H 0.06 -5.62 0.00", "O -1.87 1.80 -2.42", "O -0.93 4.18 -2.29", "O -1.59 -3.14 -2.24", "O 6.14 -3.26 -3.14", "O -4.04 -1.79 -2.07", "O 7.10 -5.28 -1.66", "O -0.75 -5.54 -0.51", "O 0.58 0.45 -3.18", "Hf -0.46 -4.93 -2.44"]}, "run_times": ["the ground state of a slab in VASP, in PBEsol and then r²SCAN and then HSE06, with its answer to a field (136 atoms): 3,770 s on 16 vCPUs (AMD EPYC).", "a core hole of a slab in VASP, in PBEsol and then r²SCAN and then HSE06, 9 runs (136 atoms): 1,779 to 3,560 s each on 16 vCPUs (AMD EPYC, Intel Xeon)."]}